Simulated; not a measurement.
{"formula": "YFeF5", "space_group": "C2/c", "property": "orbital make-up of the electronic states", "method": {"name": "r²SCAN+U (U = 2.5 eV on Fe), with Löwdin's projections of the states", "program": "our DFT code", "known_error": "In our tests on eleven compounds of Cr to Ni, VASP's U, which acts on other orbitals than our DFT code's, gave the d states 1 to 9 points more of the valence edge, in one made the lowest empty state another band's, and moved the d states' centre up by up to 0.4 eV and the anion's p down by up to 0.6 in the five where those were compared, while another choice of orbitals often changes a share by 10 to 60% of itself."}, "notes": ["Our DFT code projects the states on free atoms' orbitals, made orthogonal by Löwdin's method, and our own script averages over energy, so counts and shares are approximate.", "A shell's centre is the mean energy of the middle 80% of its filled states, over all its element's atoms, and its marks are the means around their 10% and 90% points. Its count includes its share of the bonds, so a formally empty shell has one too.", "What a shell has below the lowest energy that is counted, as in the 2s bands of N, O and F, is left out, so its count can be short.", "Energies are from the valence-band top, and states are counted down to −12 eV. A shell may have gaps between its marks, so its centre is a mean and needn't be a level. Weight in a distant band can pull a mark far out, and the centre too.", "The U lowers the filled states of the shell that it acts on and raises the empty ones, so these figures depend on its size.", "The shares of the highest filled and the lowest empty state are means over any states that are degenerate with them. Those within 0.3 eV can differ, since a flatter band nearby can outweigh that state.", "The rest of the states lies in shells that aren't named, such as most elements' outer s, or in no orbital, as between the atoms. Most metals' empty p shells aren't projected on, so their neighbours' counts and shares take in part of that weight.", "The d shell of Y is wide enough to take in part of the neighbours' states, so its weight in the filled states can be too high.", "The remaining notes are on the crystal's structure and ground state.", "In our tests on five chlorides and bromides, the gap in r²SCAN with a U was up to 1.5 eV too narrow. We have tested no fluoride, whose gap may be several eV too narrow.", "r²SCAN+U can choose the wrong magnetic order, or give one to a crystal that really has none."], "caution": "The crystal's structure or ground state is in some doubt; see the notes after the results.", "values": {"filled_shells": {"Y 4d": {"electrons_per_atom": 0.9, "centre_eV": -5.77, "lower_mark_eV": -7.0, "upper_mark_eV": -4.3}, "Fe 3d": {"electrons_per_atom": 6.1, "centre_eV": -3.18, "lower_mark_eV": -6.5, "upper_mark_eV": -0.3}, "F 2p": {"electrons_per_atom": 5.6, "centre_eV": -5.18, "lower_mark_eV": -6.7, "upper_mark_eV": -4.0}}, "shares_within_0.3_eV_of_the_valence_band_top_percent": {"Fe 3d": 94, "F 2p": 4, "the rest": 1}, "shares_within_0.3_eV_of_the_conduction_band_bottom_percent": {"Fe 3d": 92, "F 2p": 3, "Y 4d": 2, "the rest": 3}, "shares_of_the_highest_filled_state_percent": {"Fe 3d": 93, "F 2p": 5, "the rest": 1}, "shares_of_the_lowest_empty_state_percent": {"Fe 3d": 72, "F 2p": 2, "Y 4d": 2, "the rest": 25}}, "structure": {"cell": {"a": 9.003, "b": 6.804, "c": 7.532, "beta": 114.16}, "sites": [["Y", "4e", 0, 0.4492, 0.25], ["Fe", "4a", 0, 0, 0], ["F", "4e", 0, 0.1238, 0.25], ["F", "8f", 0.0094, 0.3179, 0.9645], ["F", "8f", 0.2394, 0.0263, 0.6256]], "relaxed_in": "r²SCAN+U (U = 2.5 eV on Fe)", "starting_structure": "a calculated one from the Alexandria database"}, "ground_state": {"method": "r²SCAN+U", "program": "our DFT code", "energy_above_hull_meV_per_atom": 62, "magnetic_order": "antiferromagnetic"}, "notes_on_the_results": {"notes": ["The remaining notes are on the crystal's structure and ground state.", "The electrons with a U may settle in several states, and this is the lowest that a search found in this cell."]}, "run_times": {"this_property": ["Our DFT code, r²SCAN+U single point with density of states (14 atoms, 100 k-points, 968-point k-mesh for the density of states, spin-polarised): 1.9 min on 16 vCPUs (AMD EPYC)."]}}